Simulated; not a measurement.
{"formula": "La3MgZn4", "space_group": "R-3m", "property": "Bader charges", "method": {"name": "r²SCAN, with Bader's analysis of the density", "program": "our DFT code", "known_error": "In our tests on over 100 crystals, our DFT code's and VASP's mean charges of an element differed by 0.01 e in the median, and by about 0.3 e at most, in perchlorates, where our DFT code's match a calculation with all the electrons."}, "notes": ["Sites are numbered by element in the order of the structure's list, and are given only where an element's atoms differ by 0.05 e or more.", "A Bader charge is not an oxidation state: in a salt it's usually smaller, and in an alloy it also counts how the atoms share the space.", "Our own script averages the atoms' charges, and gives any maximum of the density on a bond between two like atoms of a non-metal or metalloid to those atoms.", "Electrons between the atoms, as in an electride, count as an atom's unless the density has a maximum there."], "values": {"mean_charges_e": {"La": 1.15, "Mg": 1.34, "Zn": -1.19}, "charges_of_unlike_sites_e": {"La1": 1.11, "La2": 1.16, "Zn1": -1.28, "Zn2": -1.1}, "mean_basin_volumes_Å3": {"La": 25.0, "Mg": 9.3, "Zn": 28.1}}, "structure": {"cell": {"a": 5.125, "c": 25.925}, "sites": [["La", "3a", 0, 0, 0], ["La", "6c", 0, 0, 0.2435], ["Mg", "3b", 0, 0, 0.5], ["Zn", "6c", 0, 0, 0.1263], ["Zn", "6c", 0, 0, 0.3775]], "relaxed_in": "r²SCAN", "starting_structure": "a calculated one from the Alexandria database"}, "ground_state": {"method": "r²SCAN", "program": "our DFT code", "energy_above_hull_meV_per_atom": 53, "magnetic_order": "none"}, "run_times": {"this_property": ["Our DFT code, r²SCAN single point with Bader charges (8 atoms, 500 k-points): 20 s on 4 vCPUs (AMD EPYC)."]}}